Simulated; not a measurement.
{"formula": "IrSn2", "space_group": "Fm-3m", "property": "surface energy and work function", "of": {"face": "(1 1 1)", "termination": "Sn, with Ir at 0.92 Å beneath it as cut"}, "method": {"name": "r²SCAN on a slab", "program": "dft", "known_error": "In our r²SCAN tests, work functions were 0.2 eV too low on average and up to 0.7 (37 faces of 16 crystals), and five elements' mean surface energies within 21% of measurement; compounds' are untested."}, "notes": ["The surface stress is rough: in our test on one face of a metal, it went from 0.8 to 1.9 N/m with the mesh and the thickness.", "The cut breaks 17.1 Sn–Sn (3.18 Å) and 11.4 Ir–Sn (2.76 Å) bonds per nm², for the two new faces together.", "The slab is bare and stoichiometric. A learned potential (PET-OMat) chose its cut and starting positions, from which r²SCAN relaxed it. A reconstruction may have been missed, and no other thickness was tried.", "The values leave out spin–orbit coupling."], "caution": "The crystal's structure or ground state is in some doubt; see the notes after the results.", "values": {"surface_energy_J_per_m2": 0.82, "work_function_eV": 4.45, "tensile_surface_stress_averaged_over_directions_N_per_m": 1.5, "outer_atoms_move_out_from_slab_middle_A": {"Sn": -0.06}}, "structure": {"cell": {"a": 6.367}, "sites": [["Ir", "4a", 0, 0, 0], ["Sn", "8c", 0.25, 0.25, 0.25]], "relaxed_in": "r²SCAN", "starting_structure": "a measured one from the Crystallography Open Database", "slab": {"atoms": 12, "thickness_A": 14.7, "surface_cell": {"a": 4.5, "b": 4.5, "gamma": 120.0}}}, "ground_state": {"method": "r²SCAN", "program": "dft", "energy_above_hull_meV_per_atom": 0, "magnetic_order": "none"}, "notes_on_the_results": {"notes": ["The remaining notes are on the crystal's structure and ground state.", "Learned potentials relaxed some other structures of this formula and put them higher, and DFT didn't calculate them, so one may still be lower."]}, "run_times": {"this_property": ["The learned potential PET-OMat, first guess at the structure, which DFT may not use (3 atoms): 8 s on 4 vCPUs (AMD EPYC).", "The learned potential PET-OMat, screening and relaxations of candidate slabs, 3 runs (at most 112 atoms): from 29 s (1 face) to 85 s (8 faces) on 16 vCPUs, summing to 2.6 min.", "r²SCAN relaxation in a fixed cell, 5 runs (cell with vacuum): from 21 s (12 atoms, 64 k-points, 3 steps) to 7.4 min (42 atoms, 24 k-points, 4 steps) on 16 vCPUs (AMD EPYC), summing to 19 min.", "r²SCAN single point, 5 runs: from 26 s (12 atoms, 144 k-points, cell with vacuum) to 69 s (6 atoms, 1,701 k-points) on 4 vCPUs (Intel Xeon), summing to 3.8 min.", "r²SCAN single point, 5 runs: from 43 s (15 atoms, 144 k-points, cell with vacuum) to 3.6 min (42 atoms, 60 k-points, cell with vacuum) on 16 vCPUs (AMD EPYC), summing to 7.5 min.", "Together these used 7.9 vCPU-hours.", "These runs were for 5 cuts of its faces together."]}}